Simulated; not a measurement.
{"formula": "BiMgFe2O6", "space_group": "R3", "property": "magnetic moments under pressure", "method": {"name": "r²SCAN+U (U = 2.5 eV on Fe), from cells of slightly less and more volume with the shape and atoms relaxed, at 0 K", "program": "dft", "known_error": "In our tests of r²SCAN on three strongly magnetic metals, the net moment's fall with pressure was within 12% of the measured one in two of them, but three times too small in YFe₂, and in 29 crystals whose d ln m/d ln V was 1 or more, another meta-GGA found no magnetic order in half, and typically differed by a factor of two in the rest."}, "notes": ["The values leave out spin–orbit coupling.", "The remaining notes are on the crystal's structure and ground state.", "r²SCAN+U can choose the wrong magnetic order, or give one to a crystal that really has none."], "caution": "The crystal's structure or ground state is in some doubt; see the notes after the results.", "structure": {"cell": {"a": 5.295, "c": 13.976}, "sites": [["Bi", "3a", 0, 0, 0], ["Mg", "3a", 0, 0, 0.4919], ["Fe", "3a", 0, 0, 0.2775], ["Fe", "3a", 0, 0, 0.7848], ["O", "9b", 0.0203, 0.6428, 0.5492], ["O", "9b", 0.0208, 0.4052, 0.051]], "relaxed_in": "r²SCAN+U (U = 2.5 eV on Fe)", "starting_structure": "a calculated one from the Alexandria database"}, "values": {"log_moment_slope_with_log_volume": 0.16, "hydrostatic_bulk_modulus_GPa": 158}, "ground_state": {"method": "r²SCAN+U", "program": "dft", "energy_above_hull_meV_per_atom": 85, "magnetic_order": "ferrimagnetic"}, "notes_on_the_results": {"notes": ["With 2% less and more volume (steps of 0.02 in ln V), and the shape and atoms relaxed, in the same magnetic order, the pressure changes by +3.29 and −3.03 GPa, which is a bulk modulus of 158 GPa. Each 1% of volume changes a by 0.27% and c by 0.47%.", "The integral of the spin density's size, which is 0.96 μB per atom, changes by −0.34% when squeezed and by +0.31% when stretched, so d ln m/d ln V is 0.16. The net moment changes by −0.007 and +0.006 μB per formula unit.", "The remaining notes are on the crystal's structure and ground state.", "The crystal comes out as a metal with its U, which suits insulators: a U favours moments, and an order of charges or orbitals that would open a gap can be missed."]}, "run_times": {"this_property": ["r²SCAN+U relaxation in a fixed cell, 5 runs (10 atoms, 800 k-points, spin-polarised): from 26 s (2 steps) to 54 s (5 steps) on 16 vCPUs (AMD EPYC), summing to 3.5 min."]}}